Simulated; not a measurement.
{"formula": "Li3Cr2PaSe6", "space_group": "C2/m", "property": "plasma frequency and Fermi velocity", "method": {"name": "r²SCAN", "program": "The DFT code and BoltzTraP2 26.3.1", "known_error": "In our tests on 28 metals, its plasma frequencies missed the measured ones by 13% in the median and were mostly too high, most of all in the magnets Fe and FeSn, at 1.7 and 2.6 times the measured."}, "notes": ["BoltzTraP2 interpolated the bands from 654 irreducible k-points. The sums over the Fermi surface are at 300 K, without spin–orbit coupling. The plasma frequency is Drude's, unscreened. All electrons are taken to have one mean free path λ, which isn't calculated. Correlations that make electrons heavier are left out.", "In reality an actinide's 5f bands are much changed by spin–orbit coupling and by correlation, which are left out, so these figures are only a rough guide wherever those bands reach the Fermi level.", "These are the figures of the magnetic order that is given, and can change much with that order.", "The remaining notes are on the crystal's structure and ground state.", "Few compounds of Pa have been made, so a missing competing phase is likelier than usual.", "A partly filled 5f shell has several states in r²SCAN, and a calculation can end in one that is up to 0.1 eV per atom above the lowest, with another gap and another ranking of the magnetic orders.", "r²SCAN puts the filled 5f levels of protactinium too high and the empty ones too low, which can close a gap, and then makes its magnetic order unreliable.", "Without a U, r²SCAN can turn an insulating sulfide or selenide with moments into a metal, as r²SCAN did GaV₄S₈ in our tests, though most such metals had no gap in HSE06 either.", "r²SCAN can give a metal moments that are too large, or that the real one lacks, and can choose the wrong order.", "r²SCAN puts the magnetic metals Cr, Fe and Co too low in energy beside many of their compounds, so this crystal's energy above the hull may be too high."], "caution": "Some of these results are doubtful; see the notes after them.", "structure": {"cell": {"a": 6.653, "b": 11.529, "c": 6.798, "beta": 108.93}, "sites": [["Li", "2a", 0, 0, 0], ["Li", "4g", 0, 0.3336, 0], ["Cr", "4h", 0, 0.1668, 0.5], ["Pa", "2d", 0, 0.5, 0.5], ["Se", "4i", 0.2305, 0, 0.7411], ["Se", "8j", 0.2449, 0.1748, 0.2599]], "relaxed_in": "r²SCAN", "starting_structure": "a calculated one from the Alexandria database"}, "values": {"plasma_frequency_eV": 1.22, "rms_fermi_velocity_1e5_m_per_s": 2.15, "resistivity_times_mean_free_path_1e-16_ohm_m2": 76.6, "lowest_plasma_frequency_eV": 0.6, "highest_plasma_frequency_eV": 1.52, "resistivity_times_mean_free_path_along_best_axis_1e-16_ohm_m2": 51.9, "resistivity_times_mean_free_path_along_worst_axis_1e-16_ohm_m2": 261, "spin_polarisation_of_current_percent": 100}, "ground_state": {"method": "r²SCAN", "program": "dft", "energy_above_hull_meV_per_atom": 18, "magnetic_order": "ferromagnetic", "kind_of_order_is_decided_in_this_method": false}, "notes_on_the_results": {"notes": ["The plasma frequency is 1.52 eV at 2° from a, 1.34 along b and 0.60 at 2° from the normal to the ab plane, with a root mean square of 1.22.", "The resistivity times λ is 51.9 × 10⁻¹⁶ Ω m² along a, 62.3 along b and 261 normal to the ab plane, with a harmonic mean of 76.6.", "The mean plasma frequency is 1.22 eV for the majority spin and 0.00 eV for the minority spin, which add in squares. In these sums the two spins have 0.25 and 0.00 states per eV and atom. With one relaxation time, the current's spin polarisation is 100%, in favour of the majority spin.", "In this method it has few carriers, whose number rests on a slight overlap of the bands, so these figures are only rough.", "The remaining notes are on the crystal's structure and ground state.", "The ground state's moments on protactinium are the spins alone, without the orbital moments that spin–orbit coupling brings. The real moments on protactinium, and their order, may be quite different, or they may vanish.", "The magnetic order is undecided, since the lowest states are too close to rank with confidence."]}, "run_times": {"this_property": ["r²SCAN single point with band energies, 5 runs (12 atoms, 8×8×8 k-mesh, spin-polarised): from 48 s (bands at 94 k-points) to 1.7 min (bands at 320 k-points) on 16 vCPUs (Intel Xeon), summing to 6.5 min.", "BoltzTraP2, band interpolation and Boltzmann transport, 3 runs (12 atoms, 5 bands): from 3 s (94 irreducible k-points) to 3 s (654 irreducible k-points) on 4 vCPUs (AMD EPYC), summing to 9 s.", "Together these used 1.7 vCPU-hours."]}}